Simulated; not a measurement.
{"step": "SiCl3OCH(CH3)2* → SiCl2OCH(CH3)2* + Cl*", "face": "C49-TiSi₂(021)", "about": "Part of a network of reactions for the thermal atomic layer deposition of TiSi2 on itself. The slab was cut from the crystal at rev-vdW-DF2's lattice (a = 3.537, b = 13.585, c = 3.572 Å), and is 8.6 Å thick, with its lowest 56% of atoms held and Si outermost. In rev-vdW-DF2 it had the lowest surface energy, by only 0.1%, of 34 endings of 9 low-index faces that aren't polar, each in its smallest cell, at chemical potentials midway between those of the film's equilibria with its two neighbouring solids. In rev-vdW-DF2's tests of this slab with Cl, CO and an adatom, a finer k-mesh than the energies' moved an energy of adsorption by up to 0.010 eV (0.7%), a wider cell (where the site was the same) by 0.01 eV (0.8%), and more held layers by 0.04 eV (3.3%), where the percentages are of those energies' mean size. By rev-vdW-DF2's static energies this ending would take up more Si even at the film's Si-poor limit, so a lone fragment here binds to a face that would probably be partly covered. The solid TiSi2 of a cycle's reactions is the usual form, against which this one's static energy is -0.015 eV an atom in rev-vdW-DF2. The film is taken to be this form of the crystal, though it may grow in another, or be amorphous.", "method": "Plane-wave PAW DFT in our DFT code. rev-vdW-DF2 made the structures and vibrations, from starts that learned potentials proposed, and r²SCAN+rVV10, optB88-vdW and RPBE are single points on those structures. optB88-vdW is close kin to rev-vdW-DF2, so their agreement shows little, and RPBE has no dispersion, so it binds large fragments too weakly. A star marks what is adsorbed. Each fragment is alone in its cell on a clean face, where a film that grows is crowded and rough. Energies are electronic, with no zero-point energy unless they say so. The slab is Ti30Si60, with its lowest 50 atoms held, in a cell of 1.36 nm² by 27.5 Å, with a dipole correction. Its k-mesh is 2×2 shifted for structures and 3×3 for energies, which are extrapolated from a Gaussian smearing of 0.2 eV. Each energy had a search for lower electronic states. rev-vdW-DF2's also tested for a magnet, and the other methods have spin only where it found one. Wavenumbers are with the slab held still, so by the reduced mass the stretch of a bond to one of its atoms is too low, by up to about half where that atom is much the lighter. Reactants and products are each at their lowest found, and apart, from runs that aren't among those timed here. For a metal complex that any cycle doses, a whole silane, H2, O2, O3 and N2O, that is only among the forms in which it lands from the gas. Free molecules and solids were relaxed in rev-vdW-DF2 too, in cells and meshes of their own, and each method has one cutoff for them and the slab. Atoms count as bonded within 1.22 times the sum of their covalent radii plus 0.1 Å, and hollows of different stacking aren't told apart.", "search": "The learned potential PET-MAD began 18 scans and 40 guesses with the bonds half made, and refined the lowest, which it also tried at 24 other places. Another learned potential climbed from 32 copies of the lowest tops. DFT tried 3 of the lowest paths, and a lower one may exist. Moves between sites and conformers are taken to be faster than the step. One calculator jumped between all these structures, which is the likely cause of any warning on its trajectory's energy.", "known_errors": ["Against 15 barriers of small molecules on Ru, Rh, Ir and NiAl, derived from measurements (three are those of functionals that match molecular beams, one of them RPBE), the mean absolute error was 0.41 eV (46% of the mean size) in rev-vdW-DF2, 0.50 (55%) in r²SCAN+rVV10, 0.35 (39%) in optB88-vdW and 0.16 (18%) in RPBE. On average rev-vdW-DF2 put the 7 from the gas 0.56 eV (77%) too low, the 5 splittings on the surface 0.29 eV (31%) too low and the 3 recombinations 0.28 eV (22%) too high. In rev-vdW-DF2, 29 differences between them of over 0.2 eV (0.87 on average) were 58% off, and 86% had the right sign. So rev-vdW-DF2 missed our pass mark (0.2 eV and 25%, with differences under 50% off and 85% right in sign). RPBE met it. Trends between faces are barely tested. No measured case had a halogen, a precursor or a large ligand, or was on Mo or a silicide.", "A random 162 steps were searched again on PET-MAD alone, about three times as hard and from another seed. In rev-vdW-DF2 its top was over 0.1 eV lower (about 14% of a typical barrier) in 24, and that much higher in 11. Only 10 of the lower ones were converged saddles that lead to the products, and those were at most 0.5 eV lower.", "As a test of the program alone, VASP made r²SCAN+rVV10 single points on the same structures for 1099 steps of smaller fragments without spin. Its barriers differed from our DFT code's by a mean 0.004 eV (0.6% of their mean size), and by at most 0.03."], "outcome": "The top is a saddle that was converged on DFT's forces, with a negative curvature along its mode. DFT relaxations from its two sides gave the structures before and after it. Those could stop at 0.05 eV/Å, so either may be a shelf and no true minimum. The saddle's mode hardly changes the reacting Si–Cl distance, so it's mainly another motion, such as a turn, a slide or an approach to the slab.", "top_above_the_reactants_eV": {"rev-vdW-DF2": 0.62, "r²SCAN+rVV10": 0.73, "optB88-vdW": 0.66, "RPBE": 1.12, "range": "0.50 eV, 64% of their mean size (0.11 eV without RPBE)"}, "top_above_the_free_molecule_eV": {"rev-vdW-DF2": 0.08, "r²SCAN+rVV10": 0.18, "optB88-vdW": -0.04, "RPBE": 1.37, "range": "1.41 eV, 338% of their mean size (0.22 eV without RPBE)", "signs": "differ"}, "reaction_energy_eV": {"rev-vdW-DF2": -1.17, "r²SCAN+rVV10": -1.26, "optB88-vdW": -1.09, "RPBE": -0.43, "range": "0.83 eV, 84% of their mean size (0.17 eV without RPBE)", "signs": "agree"}, "rates": {"about": "By transition-state theory, at kT/h over the highest in free energy of the top and the two sides, with no tunnelling, diffusion or count of equivalent paths. Where two fragments meet, a constant is per site, and is to be multiplied by both coverages. The adsorbate's atoms vibrate harmonically on a rigid slab, with imaginary modes and those under 50 cm⁻¹ raised to that, which understates the entropy of what is loosely bound.", "°C": [200, 300, 400], "forward": {"rev-vdW-DF2_zero_point_change_to_the_top_eV": -0.02, "rev-vdW-DF2_prefactor_over_the_top_at_300_°C_per_s": "8.4e+11", "log10_rate_constant_per_s": {"rev-vdW-DF2": [5.5, 6.6, 7.4], "r²SCAN+rVV10": [4.4, 5.7, 6.7], "optB88-vdW": [5.1, 6.3, 7.2], "RPBE": [0.2, 2.2, 3.7], "range": [5.3, 4.4, 3.7], "range_without_RPBE": [1.1, 0.9, 0.7]}}, "backward": {"rev-vdW-DF2_zero_point_change_to_the_top_eV": -0.03, "rev-vdW-DF2_prefactor_over_the_top_at_300_°C_per_s": "1.4e+13", "log10_rate_constant_per_s": {"rev-vdW-DF2": [-5.8, -2.4, -0.1], "r²SCAN+rVV10": [-7.8, -4.1, -1.5], "optB88-vdW": [-5.3, -2.1, 0.2], "RPBE": [-3.2, -0.3, 1.7], "range": [4.6, 3.8, 3.2], "range_without_RPBE": [2.5, 2.0, 1.7]}}, "from_the_gas": {"about": "Of an ideal gas that is trapped at every collision, and then either leaves or takes this step, on 15 sites a nm².", "collisions_per_site_and_s_at_10_Pa": [5800.0, 5300.0, 4900.0], "log10_chance_per_collision": {"rev-vdW-DF2": [-6.4, -6.1, -5.8], "r²SCAN+rVV10": [-7.4, -6.9, -6.6], "optB88-vdW": [-5.1, -5.0, -4.9], "RPBE": [-20.2, -17.5, -15.5], "range": [15.1, 12.5, 10.6], "range_without_RPBE": [2.3, 1.9, 1.7]}}}, "in_rev-vdW-DF2": {"apart": {"SiCl3OCH(CH3)2*": "no bond to the slab", "SiCl2OCH(CH3)2*": "Si to 1 Si", "Cl*": "Cl to 1 Si and 1 Ti"}, "along_the_path": {"before": {"eV_against_the_top_on_the_structures_mesh": -0.53, "parting_Si12–Cl13_Å": 2.05, "bonded": "no bond to the slab"}, "top": {"eV_against_the_top_on_the_structures_mesh": 0.0, "parting_Si12–Cl13_Å": 2.09, "bonded": "Si to 1 Si; Cl to 1 Ti"}, "after": {"eV_against_the_top_on_the_structures_mesh": -1.05, "parting_Si12–Cl13_Å": 5.18, "bonded": "Si to 1 Si; Cl to 1 Si"}}, "at_the_top": {"bonds_to_the_slab_Å": {"Si12–Si(s)": [2.81], "Cl15–Ti(s)": [2.77]}, "own_bonds_Å": {"C1–C5": 1.52, "C5–C7": 1.52, "C5–O11": 1.47, "O11–Si12": 1.62, "Si12–Cl13": 2.09, "Si12–Cl14": 2.1, "Si12–Cl15": 2.16}, "bader_charge_e": -0.28, "bader_charges_e": {"C1": 0.03, "C5": 0.45, "C7": 0.02, "O11": -1.37, "Si12": 2.75, "Cl13": -0.74, "Cl14": -0.73, "Cl15": -0.74}, "work_function_eV": {"clean": 4.95, "with_it": 4.97}, "d_band_centre_of_the_bonded_atoms_when_clean_eV": 1.01, "largest_move_of_a_slab_atom_Å": 0.15, "wavenumbers_cm-1": "99i 29 35 44 48 65 69 93 107 133 160 180 215 227 231 256 345 361 399 440 486 495 651 855 904 916 969 1092 1133 1156 1321 1333 1351 1367 1427 1434 1440 1455 2879 2948 2953 3012 3016 3029 3041", "structure_Å": "C1 0.00 0.00 3.77; H2 -1.00 0.15 4.20; H3 0.73 -0.01 4.59; H4 0.22 0.85 3.11; C5 0.02 -1.30 2.99; H6 -0.76 -1.25 2.20; C7 -0.21 -2.55 3.81; H8 0.53 -2.65 4.62; H9 -0.17 -3.45 3.18; H10 -1.21 -2.50 4.27; O11 1.25 -1.41 2.19; Si12 2.80 -1.80 2.49; Cl13 3.28 -3.84 2.52; Cl14 3.13 -1.41 4.53; Cl15 4.33 -0.41 1.85; Si(s) 2.69 -2.14 -0.30; Ti(s) 4.48 -0.11 -0.90"}}, "notes": ["SiCl3OCH(CH3)2* is taken as it lands from the gas, with no full bond from its Si to the slab. A form with one may be much lower, and may be the one in which it lands on another face.", "In RPBE the reactant lies above the free molecule at this structure, so that method's rates here mean little."], "run_times": ["a search for a fragment's poses with the learned potential PET-MAD (105 atoms): 1,162 s on 16 vCPUs (Intel Xeon).", "a search for a step's saddles with the learned potential PET-MAD (105 atoms): 2,492 s on 16 vCPUs (AMD EPYC).", "rev-vdW-DF2 search for a saddle and its ends in our DFT code, with the learned potential PET-MAD choosing the steps, 2 runs (105 atoms): 1,684 to 1,744 s each on 16 vCPUs (Intel Xeon).", "rev-vdW-DF2 relaxation of a slab in our DFT code (90 atoms): 52 s on 16 vCPUs (Intel Xeon).", "rev-vdW-DF2 single point on a slab in our DFT code, with a search for lower electronic states, 3 runs (90 to 105 atoms): 22 to 396 s each on 16 vCPUs (AMD EPYC).", "r²SCAN+rVV10 single point on a slab in our DFT code, with a search for lower electronic states, 2 runs (90 to 105 atoms): 124 to 205 s each on 16 vCPUs (AMD EPYC).", "optB88-vdW single point on a slab in our DFT code, with a search for lower electronic states, 2 runs (90 to 105 atoms): 68 to 117 s each on 16 vCPUs (Intel Xeon).", "RPBE single point on a slab in our DFT code, with a search for lower electronic states, 2 runs (90 to 105 atoms): 38 to 94 s each on 16 vCPUs (AMD EPYC, Intel Xeon).", "searches for saddles and their ends with a learned potential, and not DFT (105 atoms): 29 s on one shared H100.", "rev-vdW-DF2 force constants of an adsorbate by finite differences in our DFT code, 3 runs (105 atoms): 486 to 526 s each on 16 vCPUs (AMD EPYC)."]}